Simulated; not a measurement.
{"formula": "Sr2MgRhO6", "space_group": "I4/m", "property": "lattice thermal conductivity", "of": {"temperature_K": 300}, "method": {"name": "the phonons' Boltzmann equation with three-phonon, four-phonon and isotope scattering but none by spins, and wave-like tunnelling between branches, on forces from r²SCAN", "program": "The DFT code, phono3py 4.13 and FourPhonon 1.3, with our own scripts for the force constants", "known_error": "In our test of r²SCAN near 300 K on 44 crystals that are bonded in three dimensions, it lay typically 13% above single crystals' measured values and 50% above polycrystals', and one in ten was off by a factor of 2. None of those was a metal or a magnet, or held hydrogen."}, "notes": ["The crystal is taken as perfectly ordered, and any mixing of its elements on one kind of site, as in a solid solution, would usually lower the conductivity, and greatly if their masses differ widely.", "The conductivity is a mean over directions, for the perfect lattice as it is at 0 K, whether or not that survives to this temperature.", "The forces are those of the antiferromagnetic state that was calculated, at 0 K. Heat that the spins carry is left out, and so is their scattering of phonons. That scattering would lower the lattice's part, above all where the spins are disordered. In our test at 300 K, MnF₂, MnO and MnTe, and NiO and Fe₂O₃ with a U, came out at 0.7 to 1.4 times their measured conductivities, but Cr₂O₃ at 3.4 times.", "The strongest bonds set the cubic forces' share, which says little of a loosely held atom.", "The carriers' medians are weighted by the heat that each mode carries, and that of the free path needn't be the product of the other two. These medians follow whichever modes still carry the heat, so more scattering can raise them.", "Branches are counted from the lowest at each wavevector.", "The phonons' mesh has 810 wavevectors, and a listed mode's share of the heat is that of all its equivalent wavevectors together. The modes nearest Γ also stand for the longer waves that the mesh misses, so their shares, and those of the lowest frequencies, depend on the mesh. The four-phonon rates are sampled at random, so the lifetime and share of a mode that is scattered mostly that way can be far off.", "Tunnelling between branches is in the conductivity, and is left out of the shares of the heat and of the medians.", "An element's sites are numbered in the order in which the structure lists them.", "The heat capacity and the diffusivity too are the vibrations' alone.", "Wavevectors q are in the reciprocal axes of the conventional cell.", "The remaining notes are on the crystal's structure and ground state.", "r²SCAN can choose the wrong magnetic order, or give one to a crystal that really has none."], "caution": "Some of these results are doubtful; see the notes after them.", "values": {"conductivity_W_per_m_K": 2.5, "conductivity_by_axis_W_per_m_K": {"a": 2.5, "b": 2.5, "c": 2.7}, "isotopically_pure_conductivity_W_per_m_K": 2.6, "conductivity_in_100_nm_grains_W_per_m_K": 2.3, "conductivity_by_axis_within_one_100_nm_grain_W_per_m_K": {"a": 2.3, "b": 2.3, "c": 2.5}, "frequency_below_which_heat_is_carried_in_100_nm_grains_cm-1": {"50%": 116, "90%": 554}, "percent_of_heat_by_the_lowest_three_branches_in_100_nm_grains": 43, "lattice_thermal_diffusivity_mm2_per_s": 0.93, "isochoric_heat_capacity_MJ_per_m3_K": 2.73, "heat_carriers": {"median_free_path_nm": 2.4, "median_speed_km_per_s": 2.6, "median_lifetime_ps": 1.3, "percent_of_heat_capacity_that_carries_half_the_heat": 6.8}, "frequency_below_which_heat_is_carried_cm-1": {"50%": 100, "90%": 543}, "percent_of_heat_by_frequency_cm-1": {"0 to 100": 50, "100 to 200": 22, "200 to 300": 5, "300 to 400": 9, "400 to 500": 3, "500 to 600": 6, "over 600": 5}, "percent_of_heat_by_branch": {"1": 15, "2": 23, "3": 10, "4": 4, "5": 2, "6": 3, "7 to 30": 43}, "modes_that_carry_the_most_heat": [{"branch": 2, "at": "q = (1/9, 0, 0)", "equivalent_wavevectors": 4, "frequency_cm-1": 26, "speed_km_per_s": 3.8, "lifetime_ps": 26, "percent_of_heat": 4.8}, {"branch": 3, "at": "q = (0, 0, 1/5)", "equivalent_wavevectors": 2, "frequency_cm-1": 51, "speed_km_per_s": 5.5, "lifetime_ps": 9.6, "percent_of_heat": 2.6}, {"branch": 3, "at": "q = (1/9, 0, 0)", "equivalent_wavevectors": 4, "frequency_cm-1": 43, "speed_km_per_s": 6.3, "lifetime_ps": 4.8, "percent_of_heat": 2.5}, {"branch": 1, "at": "q = (1/9, 0, 1/5)", "equivalent_wavevectors": 8, "frequency_cm-1": 36, "speed_km_per_s": 3.2, "lifetime_ps": 5.7, "percent_of_heat": 1.6}, {"branch": 2, "at": "q = (1/9, 0, 1/5)", "equivalent_wavevectors": 8, "frequency_cm-1": 37, "speed_km_per_s": 3.3, "lifetime_ps": 5.3, "percent_of_heat": 1.6}, {"branch": 2, "at": "q = (1/9, 1/9, 1/5)", "equivalent_wavevectors": 8, "frequency_cm-1": 45, "speed_km_per_s": 3.5, "lifetime_ps": 4.8, "percent_of_heat": 1.3}, {"branch": 1, "at": "q = (1/9, 1/9, 1/5)", "equivalent_wavevectors": 8, "frequency_cm-1": 42, "speed_km_per_s": 3.1, "lifetime_ps": 5.3, "percent_of_heat": 1.2}, {"branch": 3, "at": "q = (1/9, 1/9, 0)", "equivalent_wavevectors": 4, "frequency_cm-1": 61, "speed_km_per_s": 5.8, "lifetime_ps": 2.9, "percent_of_heat": 1.2}], "heat_capacity_weighted_anharmonic_linewidth_percent_of_frequency": 3.7, "cubic_forces_at_classical_thermal_displacements_percent_of_harmonic": 16, "four_phonon_percent_of_heat_carrying_phonons_scattering": 18, "tunnelling_percent_of_conductivity": 16}, "structure": {"cell": {"a": 5.534, "c": 7.923}, "sites": [["Sr", "4d", 0, 0.5, 0.25], ["Mg", "2a", 0, 0, 0], ["Rh", "2b", 0, 0, 0.5], ["O", "4e", 0, 0, 0.2576], ["O", "8h", 0.2241, 0.2914, 0]], "relaxed_in": "r²SCAN", "starting_structure": "a calculated one from the Open Quantum Materials Database"}, "ground_state": {"method": "r²SCAN", "program": "dft", "energy_above_hull_meV_per_atom": 0, "magnetic_order": "antiferromagnetic", "kind_of_order_is_decided_in_this_method": false}, "notes_on_the_results": {"notes": ["The force constants were fitted to the forces in 64 randomly displaced supercells, without the long-range forces of Born charges, which couldn't be calculated.", "The conductivity would be 23% higher without four-phonon scattering, and 2% lower in the relaxation-time approximation.", "Our own correction for the longest sound waves, which phono3py's mesh samples poorly, gives 7% of the conductivity.", "The grains' walls are taken to scatter every phonon. The conductivity in grains includes 0.40 W/(m K) of tunnelling, which was calculated again with the walls' scattering added to the modes' widths. The values by axis within one grain include tunnelling.", "Tunnelling isn't calculated again for the mean values without four-phonon scattering and with one isotope of each element, but is held at 0.40 W/(m K).", "By the fitted force constants, the lowest optical mode at Γ is 56 cm⁻¹, with 95% of its kinetic energy on O (52% on O1 and 43% on O2); and the lowest mode of the waves that double the cell, at q = (1/2, 1/2, 0), is 50 cm⁻¹, with 66% of its kinetic energy on O (33% on O2 and 33% on O1) and 34% on Sr. A mode can be low because its atoms are heavy, so these shares needn't show which atom is held most loosely. But a separate calculation by frozen waves gave 45 cm⁻¹ for the lowest optical mode at Γ and 37 cm⁻¹ for the lowest mode of the waves that double the cell. So at least one of the two calculations is off there, and the conductivity may be too.", "A separate calculation of its harmonic spectrum, by frozen waves, found no imaginary mode at its own wavevectors.", "The remaining notes are on the crystal's structure and ground state.", "The crystal's relaxation began in space group R-3 with 10 atoms in the primitive cell, and didn't keep that symmetry, though it ended within 0.03 Å of some that it had lacked.", "The magnetic order is undecided, since the states that were compared may fill their orbitals differently.", "Without a U, the gap in r²SCAN of a compound with moments on an open d shell can be several times too narrow.", "The ground state leaves out spin–orbit coupling, which is strong on Rh, and can change or remove the moments, and with them the order and any gap."]}, "run_times": {"this_property": ["Drawing of randomly displaced supercells: 3 s on 4 vCPUs (AMD EPYC).", "r²SCAN single point, 68 runs (spin-polarised): from 29 s (60 atoms, 30 k-points) to 5.1 min (100 atoms, 36 k-points) on 16 vCPUs, summing to 2.0 h.", "PBEsol+U single point, 12 runs (20 atoms, spin-polarised): from 14 s (24 k-points, light settings) to 40 s (36 k-points) on 4 vCPUs (Intel Xeon), summing to 5.2 min.", "PBEsol+U search for the lowest filling of the orbitals, 2 runs (20 atoms, 12 k-points, spin-polarised, light settings): 11 to 15 s each on 4 vCPUs (Intel Xeon).", "PBEsol+U relaxation, 2 runs (20 atoms, spin-polarised): 24 s (150 k-points, 7 steps) and 56 s (378 k-points, 2 steps) on 16 vCPUs (Intel Xeon).", "PBEsol+U single point with band energies, 2 runs (20 atoms, 378 k-points, spin-polarised): 41 s (bands at 52 k-points) and 54 s (bands at 455 k-points) on 16 vCPUs (Intel Xeon).", "phono3py and FourPhonon, phonon Boltzmann transport with three-phonon scattering and randomly sampled four-phonon processes, after a fit of force constants to given forces (10 atoms, 810 three-phonon q-points): 4.3 min on 16 vCPUs (AMD EPYC).", "Together these used 34 vCPU-hours."]}}